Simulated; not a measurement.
{"formula": "Li4FeO4", "space_group": "P-1", "property": "electric field gradients and quadrupole couplings", "method": {"name": "r²SCAN+U (U = 2.5 eV on Fe)", "program": "dft", "known_error": "In our tests on 74 crystals, none a known magnet or with a U, 83 quadrupole couplings lay typically 10% from the measured ones, but small ones can be far off, and in four salts with nearly degenerate d orbitals Fe's Mössbauer splittings were mostly 1.6 to 3 times too large."}, "notes": ["The gradients are for atoms at rest. Vzz is the tensor's principal value of largest size. A coupling is the size of eQVzz/h, for the isotope's tabulated quadrupole moment Q (Stone, IAEA, INDC(NDS)-0833, 2021). A site's number counts its element's sites in the structure's order.", "The gradients are those of the magnetic state, whose order, uneven filling of the orbitals or slight distortion can give a site a gradient or an asymmetry that the structure's symmetry forbids. Where it makes a site's atoms differ, the largest is given. An NQR line leaves out the hyperfine field of that order, which would split it.", "The remaining notes are on the crystal's structure and ground state.", "In our tests on oxides, the gap in r²SCAN with a U missed measured ones by 0.5 eV on average, and was about as often too wide as too narrow.", "r²SCAN+U can choose the wrong magnetic order, or give one to a crystal that really has none."], "caution": "The crystal's structure or ground state is in some doubt; see the notes after the results.", "values": {"sites": {"Li1": {"Vzz_1e21_V_per_m2": -0.174, "asymmetry": 0.22, "Vzz_axis": "at 42° to its shortest bond (to O)", "isotope": "7Li", "quadrupole_coupling_size_MHz": 0.169, "highest_NQR_line_MHz": 0.085}, "Li2": {"Vzz_1e21_V_per_m2": -0.21, "asymmetry": 0.23, "Vzz_axis": "towards a neighbouring O", "isotope": "7Li", "quadrupole_coupling_size_MHz": 0.203, "highest_NQR_line_MHz": 0.102}, "Li3": {"Vzz_1e21_V_per_m2": -0.18, "asymmetry": 0.54, "Vzz_axis": "at 56° to its shortest bond (to O)", "isotope": "7Li", "quadrupole_coupling_size_MHz": 0.174, "highest_NQR_line_MHz": 0.091}, "Li4": {"Vzz_1e21_V_per_m2": -0.149, "asymmetry": 0.09, "Vzz_axis": "at 67° to its shortest bond (to O)", "isotope": "7Li", "quadrupole_coupling_size_MHz": 0.144, "highest_NQR_line_MHz": 0.072}, "Fe": {"Vzz_1e21_V_per_m2": 4.26, "asymmetry": 0.67}, "O1": {"Vzz_1e21_V_per_m2": 5.66, "asymmetry": 0.5, "isotope": "17O", "quadrupole_coupling_size_MHz": 3.51, "highest_NQR_line_MHz": 1.01}, "O2": {"Vzz_1e21_V_per_m2": 8.42, "asymmetry": 0.32, "isotope": "17O", "quadrupole_coupling_size_MHz": 5.22, "highest_NQR_line_MHz": 1.53}, "O3": {"Vzz_1e21_V_per_m2": 7.76, "asymmetry": 0.28, "isotope": "17O", "quadrupole_coupling_size_MHz": 4.8, "highest_NQR_line_MHz": 1.42}, "O4": {"Vzz_1e21_V_per_m2": 6.42, "asymmetry": 0.37, "isotope": "17O", "quadrupole_coupling_size_MHz": 3.97, "highest_NQR_line_MHz": 1.16}}}, "structure": {"cell": {"a": 5.035, "b": 5.299, "c": 7.683, "alpha": 70.61, "beta": 77.6, "gamma": 65.78}, "sites": [["Li", "2i", 0.1902, 0.3301, 0.2917], ["Li", "2i", 0.2484, 0.5604, 0.9327], ["Li", "2i", 0.2517, 0.7386, 0.4991], ["Li", "2i", 0.2548, 0.0283, 0.0785], ["Fe", "2i", 0.239, 0.1036, 0.7243], ["O", "2i", 0.0043, 0.9395, 0.6925], ["O", "2i", 0.071, 0.3388, 0.8707], ["O", "2i", 0.3234, 0.3303, 0.5099], ["O", "2i", 0.4736, 0.8073, 0.8912]], "relaxed_in": "r²SCAN+U (U = 2.5 eV on Fe)", "starting_structure": "a calculated one from the Alexandria database"}, "ground_state": {"method": "r²SCAN+U", "program": "dft", "energy_above_hull_meV_per_atom": 64, "magnetic_order": "antiferromagnetic"}, "notes_on_the_results": {"notes": ["The remaining notes are on the crystal's structure and ground state.", "The electrons with a U may settle in several states, and this is the lowest that a search found in this cell."]}, "run_times": {"this_property": ["r²SCAN+U single point with electric field gradients (36 atoms, 128 k-points, spin-polarised): 2.1 min on 16 vCPUs (Intel Xeon)."]}}